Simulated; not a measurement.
{"formula": "Y2Ni2Al", "space_group": "Cmmm", "property": "optical response and colour of a metal", "method": {"name": "r²SCAN", "program": "dft", "known_error": "In our tests on 21 metals, its reflectance near 633 nm missed the measured one by 4 percentage points in the median, but by 19 to 28 in copper, TiN and AuAl₂, and in an earlier test by 38 in VN."}, "notes": ["The spectrum is that of independent particles, without local fields or spin–orbit coupling. The free electrons' damping isn't calculated, but taken as 0.1 eV. The transitions between bands are smeared by 0.1 eV, and their lifetimes, which would smooth peaks and dips, are left out.", "A reflectance is a flat surface's at normal incidence, and the colour is that of its mirror reflection in daylight. They and ε are means over polarisations. The film is free-standing and has that mean ε, and the sunlight is AM1.5G. The sphere is far smaller than the wavelength, and a value for a range is a mean over photon energy.", "The lowest plasmon is taken as the first energy at which ε₁ rises through zero with an ε₂ under 2, or under 5 if that zero is sharp. The strongest peak of energy loss can lie far higher. Over 8 eV ε₁ often grazes zero, so the plasmon can be many eV wide, and another zero could have counted. Its energy hasn't been tested against measurement."], "caution": "The crystal's structure or ground state is in some doubt; see the notes after the results.", "structure": {"cell": {"a": 3.841, "b": 13.57, "c": 3.69}, "sites": [["Y", "4i", 0, 0.1321, 0], ["Ni", "4j", 0, 0.3041, 0.5], ["Al", "2c", 0.5, 0, 0.5]], "relaxed_in": "r²SCAN", "starting_structure": "a calculated one from the Alexandria database"}, "values": {"unscreened_plasma_energy_of_free_electrons_eV": 4.43, "least_unscreened_plasma_energy_over_polarisations_eV": 3.0, "polarisation_of_plasmon_and_onset": "along a", "lowest_plasmon_eV": 13.49, "interband_onset_eV": null, "reflectance_percent": {"450 nm": 51, "550 nm": 56, "633 nm": 59, "650 nm": 59}, "permittivity_at_633_nm": {"ε1": -6.2, "ε2": 18}, "interband_ε2": {"0.5 eV": 60, "0.75 eV": 47, "1 eV": 30, "1.25 eV": 24, "1.5 eV": 23, "2 eV": 17, "3 eV": 11, "5 eV": 5.5}, "plasmonic_quality_−ε1/ε2_at_633_nm": 0.35, "colour_CIELAB": {"L*": 80, "a*": -1, "b*": 5, "C*": 5}, "sunlight_absorbed_by_an_opaque_piece_percent": 39, "daylight_through_a_10_nm_film_percent": 27, "width_of_hyperbolic_range_eV": 0.0, "absorption_of_a_small_sphere_in_water_um2_per_um3": {"400 to 700 nm": 19, "700 to 1350 nm": 5.7}, "mean_interband_ε2_from_800_to_2500_nm": 34}, "ground_state": {"method": "r²SCAN", "program": "dft", "energy_above_hull_meV_per_atom": 49, "magnetic_order": "none"}, "notes_on_the_results": {"notes": ["The free electrons' plasma energy is 4.43 eV (5.2 along a, 3.0 along b and 4.8 along c). The plasmon is given for light polarised along a, where the crystal conducts best. With the transitions between bands, the lowest plasmon lies at 13.49 eV, where that polarisation's ε₁ rises through zero and ε₂, with the free electrons' part, is 0.52.", "For light polarised along a, the ε₂ of the transitions between bands is already over 1 at 0.3 eV, the lowest energy that is looked at, so no onset is given. A clear window, in which it stays under 1 just above the plasmon, is looked for only where the plasmon lies under 5 eV.", "At 633 nm, by axis, ε is −3.3 + 17i along a, −3.4 + 15i along b and −12 + 21i along c. Depending on the polarisation, it reflects 55% along a, 54% along b and 67% along c, a contrast of 13 points.", "The absorption of a small sphere of it in water has no strong, clear peak between 0.5 and 5 eV, but rises to 88 μm² per μm³ by 5 eV. The sphere's plasmon needs ε₁ near −3.5 and a small ε₂.", "From 0.38 eV to 0.76 eV, ε₁ is negative for one polarisation and positive for another, and that is the widest of several such stretches. But to count as hyperbolic it has to be larger in size than ε₂ in both, and no such range is 0.05 eV wide. Within that stretch it comes nearest at 0.60 eV, where ε is −64 + 55i along a, 22 + 63i along b and −60 + 61i along c.", "The remaining notes are on the crystal's structure and ground state.", "The crystal lies 49 meV per atom above another structure of this formula, one from the Materials Project in space group Immm."]}, "run_times": {"this_property": ["r²SCAN single point with independent-particle optics (5 atoms, 672 k-points, 336-point k-mesh for the optics, 81 bands, k·p interpolation between the k-points): 57 s on 4 vCPUs (Intel Xeon)."]}}